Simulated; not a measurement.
{"formula": "Ag3AlF6", "space_group": "P2_1/c", "property": "orbital make-up of the electronic states", "method": {"name": "r²SCAN, with Löwdin's projections of the states", "program": "our DFT code", "known_error": "In our tests on 61 crystals, our DFT code and VASP agreed within 0.05 eV on a centre and 1 point on a share nine times in ten, but another choice of orbitals often changes a share by 10 to 60% of itself, and typically moves a centre by 0.1 eV, or by 0.3 for an early metal's d and 0.7 for a metal's p."}, "notes": ["Our DFT code projects the states on free atoms' orbitals, made orthogonal by Löwdin's method, and our own script averages over energy, so counts and shares are approximate.", "A shell's centre is the mean energy of the middle 80% of its filled states, over all its element's atoms, and its marks are the means around their 10% and 90% points. Its count includes its share of the bonds, so a formally empty shell has one too.", "What a shell has below the lowest energy that is counted, as in the 2s bands of N, O and F, is left out, so its count can be short.", "Energies are from the valence-band top, and states are counted down to −12 eV. A shell may have gaps between its marks, so its centre is a mean and needn't be a level. Weight in a distant band can pull a mark far out, and the centre too.", "The shares of the highest filled and the lowest empty state are means over any states that are degenerate with them. Those within 0.3 eV can differ, since a flatter band nearby can outweigh that state.", "The remaining notes are on the crystal's structure and ground state.", "r²SCAN puts Cu's and Ag's filled d levels too high, so such a compound's gap is typically 1 to 2 eV too narrow, and can close."], "caution": "Some of these results are doubtful; see the notes after them.", "structure": {"cell": {"a": 5.581, "b": 6.052, "c": 9.267, "beta": 122.29}, "sites": [["Ag", "2a", 0, 0, 0], ["Ag", "4e", 0.213, 0.0652, 0.7515], ["Al", "2d", 0.5, 0, 0.5], ["F", "4e", 0.1922, 0.1559, 0.4597], ["F", "4e", 0.2877, 0.7504, 0.4318], ["F", "4e", 0.4037, 0.0539, 0.2831]], "relaxed_in": "r²SCAN", "starting_structure": "a calculated one from the Alexandria database"}, "values": {"filled_shells": {"Ag 4d": {"electrons_per_atom": 10.0, "centre_eV": -0.72, "lower_mark_eV": -2.4, "upper_mark_eV": -0.2}, "Al 3p": {"electrons_per_atom": 0.5, "centre_eV": -5.15, "lower_mark_eV": -5.6, "upper_mark_eV": -2.6}, "F 2p": {"electrons_per_atom": 5.7, "centre_eV": -4.02, "lower_mark_eV": -5.6, "upper_mark_eV": -2.0}}, "shares_within_0.3_eV_of_the_valence_band_top_percent": {"Ag 4d": 82, "F 2p": 17, "the rest": 1}, "shares_within_0.3_eV_of_the_conduction_band_bottom_percent": {"F 2p": 4, "Ag 4d": 1, "Al 3p": 1, "the rest": 94}, "shares_of_the_highest_filled_state_percent": {"Ag 4d": 80, "F 2p": 19, "the rest": 1}, "shares_of_the_lowest_empty_state_percent": {"F 2p": 2, "Ag 4d": 2, "the rest": 97}}, "ground_state": {"method": "r²SCAN", "program": "our DFT code", "energy_above_hull_meV_per_atom": 3, "magnetic_order": "none"}, "notes_on_the_results": {"notes": ["The rest of the states lies in shells that aren't named, such as most elements' outer s, or in no orbital, as between the atoms. At the conduction-band bottom it is so large that the named shells are a poor description. Most metals' empty p shells aren't projected on, so their neighbours' counts and shares take in part of that weight."]}, "run_times": {"this_property": ["Our DFT code, r²SCAN single point with density of states (20 atoms, 80 k-points, 630-point k-mesh for the density of states): 34 s on 16 vCPUs (AMD EPYC)."]}}